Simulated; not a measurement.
{"formula": "SrBi2Ta2O9", "space_group": "Aea2", "property": "surface energy and band edges", "of": {"face": "(1 0 0)", "termination": "half a plane of O, with SrBi2Ta2O3 at 1.38 Å beneath it as cut"}, "method": {"name": "r²SCAN on a slab, with HSE06 for the band edges that are marked so", "program": "dft", "known_error": "In our tests on ten faces, ionisation energies were on average 0.4 eV off in HSE06 and 0.8 in r²SCAN, and up to 1.1 and 1.7 too low (MgO), and seven faces' affinities 0.3 and 0.4 eV off on average, and up to 0.9 and 1.2; the surface energy is untested."}, "notes": ["The band edges are the crystal's own, and leave out the face's states in the gap.", "The cut leaves half of one plane on each side, and a face that ends in a whole plane can have very different values.", "The slab is bare and stoichiometric. A learned potential (PET-OMat) chose its cut and starting positions, from which r²SCAN relaxed it, with its middle held. A reconstruction may have been missed."], "caution": "Some of these results are doubtful; see the notes after them.", "structure": {"cell": {"a": 5.554, "b": 25.159, "c": 5.585}, "sites": [["Sr", "4a", 0, 0, 0], ["Bi", "8b", 0.0064, 0.2003, 0.1081], ["Ta", "8b", 0.0004, 0.0833, 0.5016], ["O", "4a", 0, 0, 0.4866], ["O", "8b", 0.0113, 0.158, 0.477], ["O", "8b", 0.2385, 0.424, 0.7305], ["O", "8b", 0.2406, 0.0744, 0.7507], ["O", "8b", 0.2455, 0.2501, 0.8035]], "relaxed_in": "r²SCAN", "starting_structure": "a calculated one from the Alexandria database", "slab": {"atoms": 84, "thickness_A": 16.7, "surface_cell": {"a": 5.59, "b": 12.89, "gamma": 77.5}}}, "values": {"surface_energy_J_per_m2": 1.19, "ionisation_energy_eV": 7.19, "electron_affinity_eV": 4.33, "ionisation_energy_hse06_eV": 7.82, "electron_affinity_hse06_eV": 4.09, "gap_at_face_eV": 2.65, "filled_surface_states_above_valence_top_eV": 0.2, "tensile_surface_stress_averaged_over_directions_N_per_m": 0.0, "outer_atoms_move_out_from_slab_middle_A": {"O": -0.18}}, "measured": ["Measured on SrBi2Ta2O9 (Cmc21): electron affinity 3.4 eV (film, XPS)."], "ground_state": {"method": "r²SCAN", "program": "dft", "energy_above_hull_meV_per_atom": 5, "magnetic_order": "none"}, "notes_on_the_results": {"notes": ["Relaxing moves O atoms by up to 1.1 Å, so the values are of a face that has rearranged, and may no longer end as it was cut.", "The surface stress isn't converged with thickness: a thinner slab gives 0.4 N/m.", "The cut breaks 8.5 Sr–O (2.66 to 2.78 Å), 5.7 Bi–O (2.16 to 2.56 Å) and 5.7 Ta–O (2.02 Å) bonds per nm², besides 2.8 Bi–O (2.97 Å) contacts, for the two new faces together.", "The values leave out spin–orbit coupling, which takes the crystal's gap from 2.86 to 2.84 eV, and can move both band edges.", "Another cut of this face gives 1.19 J/m².", "The remaining notes are on the crystal's structure and ground state.", "The crystal lies 5 meV per atom above another structure of this formula, a measured one (COD 1525918) in space group Cmc2_1.", "Without spin–orbit coupling, a wide gap in r²SCAN of an oxide of Bi is typically within about 10% of the measured edge of absorption."]}, "run_times": {"this_property": ["The learned potential PET-OMat, first guess at the structure, which DFT may not use (28 atoms): 11 s on 4 vCPUs (AMD EPYC).", "The learned potential PET-OMat, screening and relaxations of candidate slabs, 5 runs: from 3.0 min (at most 128 atoms, 1 face) to 15 min (at most 128 atoms, 13 faces) on 16 vCPUs (AMD EPYC), summing to 34 min.", "r²SCAN single point, 15 runs: from 14 s (28 atoms, 16 k-points, cell with vacuum) to 17 min (140 atoms, 35 k-points, cell with vacuum) on 16 vCPUs, summing to 48 min.", "r²SCAN single point, 9 runs: from 13 s (28 atoms, 9 k-points, cell with vacuum) to 90 s (28 atoms, 40 k-points) on 4 vCPUs, summing to 3.9 min.", "r²SCAN relaxation in a fixed cell, 8 runs (cell with vacuum): from 19 s (28 atoms, 9 k-points, 6 steps) to 95 s (84 atoms, 6 k-points, 8 steps) on 16 vCPUs, summing to 6.6 min.", "r²SCAN single point with band energies, 4 runs (cell with vacuum): from 1.8 min (56 atoms, 16 k-points, bands at 28 k-points) to 3.6 min (84 atoms, 8 k-points, bands at 22 k-points) on 16 vCPUs (Intel Xeon), summing to 11 min.", "r²SCAN single point with band energies, 2 runs (28 atoms, bands at 1 k-point): 11 s (20 k-points) and 13 s (32 k-points) on 4 vCPUs (AMD EPYC).", "HSE06 single point with band energies (28 atoms, 32 k-points, bands at 1 k-point): 59 s on 16 vCPUs (Intel Xeon).", "HSE06 single point, 4 runs (cell with vacuum): from 39 s (28 atoms, 9 k-points) to 2.2 min (56 atoms, 3 k-points) on 16 vCPUs, summing to 4.5 min.", "Together these used 28 vCPU-hours.", "These runs were for 6 cuts of its faces together."]}}